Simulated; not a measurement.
{"formula": "Cr3SeI7", "space_group": "P3m1", "property": "orbital make-up of the electronic states", "method": {"name": "r²SCAN+U+rVV10 (U = 1 eV on Cr), with Löwdin's projections of the states", "program": "our DFT code", "known_error": "In our tests on eleven compounds of Cr to Ni, VASP's U, which acts on other orbitals than our DFT code's, gave the d states 1 to 9 points more of the valence edge, in one made the lowest empty state another band's, and moved the d states' centre up by up to 0.4 eV and the anion's p down by up to 0.6 in the five where those were compared, while another choice of orbitals often changes a share by 10 to 60% of itself."}, "notes": ["Our DFT code projects the states on free atoms' orbitals, made orthogonal by Löwdin's method, and our own script averages over energy, so counts and shares are approximate.", "A shell's centre is the mean energy of the middle 80% of its filled states, over all its element's atoms, and its marks are the means around their 10% and 90% points. Its count includes its share of the bonds, so a formally empty shell has one too.", "Energies are from the valence-band top, and states are counted down to −17 eV. A shell may have gaps between its marks, so its centre is a mean and needn't be a level. Weight in a distant band can pull a mark far out, and the centre too.", "The U lowers the filled states of the shell that it acts on and raises the empty ones, so these figures depend on its size.", "The shares of the highest filled and the lowest empty state are means over any states that are degenerate with them. Those within 0.3 eV can differ, since a flatter band nearby can outweigh that state.", "The rest of the states lies in shells that aren't named, such as most elements' outer s, or in no orbital, as between the atoms. Most metals' empty p shells aren't projected on, so their neighbours' counts and shares take in part of that weight.", "These states are calculated without spin–orbit coupling, which would split I 5p and Se 4p.", "The remaining notes are on the crystal's structure and ground state.", "In our tests on five chlorides and bromides, the gap in r²SCAN with a U was up to 1.5 eV too narrow.", "With spin–orbit coupling a gap in r²SCAN+U+rVV10 is usually too narrow, so it needn't be nearer the real one than the gap without.", "r²SCAN+U+rVV10 can choose the wrong magnetic order, or give one to a crystal that really has none."], "structure": {"cell": {"a": 7.837, "c": 6.524}, "sites": [["Cr", "3d", 0.1604, 0.8396, 0], ["Se", "1a", 0, 0, 0.1959], ["I", "1b", "1/3", "2/3", 0.7588], ["I", "3d", 0.4984, 0.5016, 0.2363], ["I", "3d", 0.8366, 0.1634, 0.7512]], "relaxed_in": "r²SCAN+U+rVV10 (U = 1 eV on Cr)", "starting_structure": "a calculated one, made by putting other elements into a structure from the Materials Project or the Crystallography Open Database and relaxing it with the learned potential PET-OMat"}, "values": {"filled_shells": {"Cr 3d": {"electrons_per_atom": 4.7, "centre_eV": -2.51, "lower_mark_eV": -4.1, "upper_mark_eV": -1.3}, "Se 4p": {"electrons_per_atom": 4.5, "centre_eV": -2.28, "lower_mark_eV": -4.1, "upper_mark_eV": -0.8}, "I 5p": {"electrons_per_atom": 5.3, "centre_eV": -2.27, "lower_mark_eV": -4.1, "upper_mark_eV": -0.5}}, "shares_within_0.3_eV_of_the_valence_band_top_percent": {"I 5p": 89, "Cr 3d": 6, "Se 4p": 4, "the rest": 1}, "shares_within_0.3_eV_of_the_conduction_band_bottom_percent": {"Cr 3d": 53, "I 5p": 35, "Se 4p": 6, "the rest": 6}, "shares_of_the_highest_filled_state_percent": {"I 5p": 94, "Se 4p": 4, "Cr 3d": 1, "the rest": 1}, "shares_of_the_lowest_empty_state_percent": {"Cr 3d": 58, "I 5p": 33, "Se 4p": 5, "the rest": 5}, "other_spins_edge_below_the_valence_band_top_eV": 0.12, "other_spins_edge_above_the_conduction_band_bottom_eV": 1.68, "top_and_bottom_have_opposite_spins": false}, "ground_state": {"method": "r²SCAN+U+rVV10", "program": "our DFT code", "energy_above_hull_meV_per_atom": 28, "magnetic_order": "ferromagnetic"}, "run_times": {"this_property": ["Our DFT code, r²SCAN+U+rVV10 single point with density of states (11 atoms, 5×5×5 k-mesh, 576-point k-mesh for the density of states, spin-polarised): 1.7 min on 16 vCPUs (Intel Xeon)."]}}